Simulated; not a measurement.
{"formula": "InGa2Sb3", "space_group": "Cc", "property": "point defect", "of": {"defect": "Ni on Ga's site", "site": ["Ga", "4a", 0.0002, 0.4168, -0.0002]}, "method": {"name": "HSE06 supercell at one k-point, with the atoms held where r²SCAN+rVV10 left them after a search in PBEsol, and corrected for its size", "program": "VASP 6.6.1, with our DFT code for the band gap and the permittivities, and pydefect 0.10.1 for the correction", "known_error": "Twelve levels of V to Ni in five semiconductors, none an oxide or halide, lay 0.2 eV too near the valence band on average and up to 0.75."}, "notes": ["Charges from +1 to −3 were calculated, in a supercell of 48 atoms whose images lie 11.7 Å apart. There, at one mean-value k-point, away from Γ, VASP relaxed 24 defect structures with PBEsol, and then, with r²SCAN+rVV10, the best at each charge that the defect held. A relaxation stops, often at its first step in the second functional, once it is predicted to gain under 4 meV more in the first or 8 meV in the second, and that gain is counted. One that runs out of steps may have up to 50 meV left. The size correction (after Kumagai and Oba) uses a static permittivity of 14.4 to 15.1 by axis, from our DFT code's perturbation theory with r²SCAN. That functional gives this crystal a direct gap of only 0.32 eV, so the permittivity is a rough one, from a coarse k-mesh that avoids the points of high symmetry. Of two sites it is on the one that is lowest at a charge of −1, by 0.12 eV in PBEsol. Its other charges were started only there, and on another site its levels may differ.", "Where Ni has a partly filled d or f shell, its levels are less sure, since its structures and spins come from semilocal functionals, and a hybrid too can misplace such a shell.", "Only the nearest neighbours are listed, so longer bonds may be left out.", "The remaining notes are on the crystal's structure and ground state.", "The ground state's two gaps alone don't show whether spin–orbit coupling has inverted the bands.", "With spin–orbit coupling a gap in r²SCAN+rVV10 is usually too narrow, unless the bands are inverted, so it needn't be nearer the real one than the gap without."], "caution": "Some of these results are doubtful; see the notes after them.", "structure": {"cell": {"a": 7.64, "b": 13.249, "c": 7.629, "beta": 109.3}, "sites": [["In", "4a", 0, 0.0855, 0], ["Ga", "4a", 0.0002, 0.4168, -0.0002], ["Ga", "4a", 0.4995, 0.246, 0.9993], ["Sb", "4a", 0.3652, 0.4079, 0.1119], ["Sb", "4a", 0.3684, 0.2412, 0.6294], ["Sb", "4a", 0.3898, 0.0817, 0.1312]], "relaxed_in": "r²SCAN+rVV10", "starting_structure": "a calculated one from the Alexandria database"}, "values": {"host_band_gap_eV": 0.64, "stable_charges": [0, -1], "further_charges_may_be_stable": true, "transition_levels": [{"charges": "0/-1", "above_valence_band_eV": null, "below_conduction_band_eV": null}]}, "ground_state": {"method": "r²SCAN+rVV10", "program": "our DFT code", "energy_above_hull_meV_per_atom": 7, "magnetic_order": "none"}, "notes_on_the_results": {"notes": ["VASP then ran HSE06 on four of the defect's structures and on the perfect cell, with the atoms held. Those are the states that were stable in r²SCAN or might become so, with any other spin that lay lowest in PBEsol but that neither of the two could hold, and the hybrid hasn't tested any other charge. The valence-band top is the perfect cell's highest level, moved by r²SCAN's step from its k-point to the true top, and the gap of 0.6 eV is HSE06's by our DFT code. These values leave out spin–orbit coupling, which narrows the ground state's gap by 0.22 eV.", "As the Fermi level rises through the gap, the defect's charge goes from 0 to −1. (0/−1) isn't settled: at a charge of 0, a further hole may well be held like the one before it, but this method can't show by how much. It isn't known whether the defect can turn positive.", "Counting from the valence-band top, the study from r²SCAN+rVV10's energies, in the same gap, has (0/−1) at 0.11 eV.", "At a charge of −1, with two unpaired electrons and 69% of the atoms' spin on one Ni, it has 4 Sb at 2.47 Å, where Ga had 4 Sb at 2.65 Å.", "In HSE06 some of the charge is in a band at a charge of 0, so that state is left out.", "These further numbers aren't settled. A state at a charge of 0 isn't counted, since some of the charge is in a band. If it is counted, then by HSE06's own states, at +1, 0, −1 and −2, (0/−1) lies 0.27 eV above the valence-band top. The energy of so spread a hole depends on the cell. At its one k-point, the perfect crystal's highest filled level lies 0.13 eV below the valence-band top, and the hole gains up to 0.09 eV by exchange with itself.", "The remaining notes are on the crystal's structure and ground state.", "In r²SCAN+rVV10, a gap as narrow as this crystal's is often half the real one, or less."]}, "run_times": {"this_property": ["Our DFT code, r²SCAN single point, 2 runs (12 atoms): 6 s (3×3×3 k-mesh) and 38 s (5×5×5 k-mesh) on 4 vCPUs.", "Our DFT code, r²SCAN single point with band energies, 4 runs (12 atoms, 4×4×4 k-mesh): from 13 s (bands at 4 k-points) to 68 s (bands at 94 k-points) on 4 vCPUs, summing to 1.9 min.", "Our DFT code, HSE06 single point with band energies (12 atoms, 36 k-points, bands at 1 k-point): 3.6 min on 16 vCPUs (Intel Xeon).", "Our DFT code, r²SCAN DFPT permittivity and Born charges with their ground state (12 atoms, 3×3×3 k-mesh): 8.5 min on 4 vCPUs (AMD EPYC 9R45).", "Our DFT code, r²SCAN DFPT Γ-point phonons with their ground state (12 atoms, 3×3×3 k-mesh): 3.0 min on one H100 GPU.", "pydefect, finite-size charge corrections, 29 runs: 2 to 3 s each on 4 vCPUs (AMD EPYC), summing to 73 s.", "Its runs, timed or not, include those on the perfect crystal, and the semilocal search for the defect's structures."]}}